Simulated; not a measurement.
{"film": "hydrogenated amorphous silicon nitride (SiN:H) with 20% H", "guest": "Sr", "charge": "0", "method": "Plane-wave PAW DFT in our DFT code, at Γ, in fixed periodic cells with one added atom of the guest. Many starts were proposed by a learned potential, and r²SCAN found every structure here, with a cutoff of 330 eV, coarse grids and a held total spin. Energies are single points at those structures, with a free spin and the program's search for lower electronic states, in r²SCAN, r²SCAN+rVV10 and PBEsol at 570 eV, and in HSE06 and DD-PBE0 at 510 eV. (The cutoffs are smooth, and the program's warnings quote their upper ends, 10% higher.) Another method may prefer another site, spin or path than r²SCAN's. DD-PBE0 is PBE0 with 1/ε∞ of exact exchange, here 0.28. A full shell with a wide gap was tested for a magnetic state only in r²SCAN. There is no spin–orbit coupling, and no thermal or zero-point term. A cell's highest filled and lowest empty Kohn–Sham levels are given where they lie at the guest, shifted for its images, which can put them outside the gap.", "cells": "The film is modelled by 5 periodic cells, with no surface, which were chosen from 12 for a low energy and a wide gap. Each was built from chosen groups, with no dangling bond, by Wooten, Winer and Weaire's bond switching on our own rough springs, at a chosen 2.5 g/cm³, so its chemistry is assumed, and a deposited film has more defects. The learned potential PET-MAD-S 1.6 then relaxed each, with or without a brief anneal, and kept whichever of 40 or more local disturbances lowered it, and r²SCAN+rVV10 relaxed it to zero stress. This record uses 4 of them. Once relaxed, the fourth has one twofold N.", "check_against_measurements": "This film and charge haven't been checked. In the method's main check, which it missed, singly charged ions' barriers in SiO₂ and As₂Se₃ were about a quarter too low. Six looser comparisons were from 56% too low to 31% too high, and four disputed or doubtful measurements were missed by factors of 2 to 9.", "known_errors": "Cells' barriers scatter by a median 21% of their mean. A missed chain leaves a barrier too high, and a missed site too low. Searched twice as hard from another seed, 11 barriers under 2.8 eV moved by a mean of 7% (37% at worst). Higher ones are usually too high: 11 moved by a mean of 12% (39% at worst), mostly downwards. The RPA, at r²SCAN's structures, differed from 113 full shells' barriers by a mean of 4%, and VASP's r²SCAN from 14 barriers by 1%. In cells four times as large, 9 barriers at charge +1 moved by a mean of 1.4%, and 3 other saddles weren't found again. Real films have rarer and deeper traps, and other defects, than a few small cells do.", "film_alone": {"atoms_in_a_cell": {"Si": 44, "N": 62, "H": 26}, "density_g_per_cm3": 2.55, "r²SCAN_permittivity_at_Γ_as_a_median_of_three_cells": {"static": 6.71, "optical": 3.53}, "gap_at_Γ_eV": {"r²SCAN": 4.3, "r²SCAN+rVV10": 4.19, "PBEsol": 3.71, "HSE06": 5.17, "DD-PBE0": 6.19}, "flaws_summed_over_these_cells": {"N with 4 bonds": 1, "N with 2 bonds": 1}}, "definitions": "A cell's barrier is the highest top on the lowest chain of hops found that takes the guest from its lowest site to a site at least 10 Å away, and counts from the lowest site. The search, in r²SCAN, pulled the guest from the low sites in many directions, ran elastic bands between some of them, converged the saddles that mattered, and relaxed to both sides of each. The other methods were run only at the first site and r²SCAN's one or two highest tops, so they can miss their own highest. It's that atom's own barrier, with no field and no other defect. The charge is the whole cell's, and the barrier has no correction for its images. The film's strain energy is that of its atoms as they stand, with the guest taken away, over the untouched film. Its lasting change compares the last site with the first, each emptied and relaxed. Two of the film's atoms count as bonded up to 0.33 Å over their covalent radii's sum, unless both are Si, Ge, B or P and they share two or more N, O or C neighbours. A bond is listed as broken or made only if their distance also changes by over 0.5 Å, and a metal's contacts with metals, Si or Ge aren't listed.", "this_charge's_mean_energy_over_the_stablest_at_mid-gap_eV": {"r²SCAN": 0.0, "HSE06": 0.0}, "mean_barrier_eV": {"r²SCAN": 3.28, "r²SCAN+rVV10": 3.31, "PBEsol": 3.02, "HSE06": 3.21, "DD-PBE0": 3.22}, "methods_spread_percent_of_r²SCAN's": 9, "methods_agree_on_the_cells'_order": true, "rates": {"about": "log₁₀ of the rate a second of such a move, from each method's mean barrier, with an assumed prefactor of 10¹³ a second, no field, and the film and the charge unchanged. An error of 0.2 eV is 1.5 powers of ten at 400 °C.", "100 °C": {"r²SCAN": -31.3, "r²SCAN+rVV10": -31.7, "PBEsol": -27.8, "HSE06": -30.4, "DD-PBE0": -30.5, "r²SCAN's_slowest_and_fastest_cells": [-40.4, -23.4]}, "400 °C": {"r²SCAN": -11.6, "r²SCAN+rVV10": -11.8, "PBEsol": -9.6, "HSE06": -11.0, "DD-PBE0": -11.1, "r²SCAN's_slowest_and_fastest_cells": [-16.6, -7.2]}}, "by_cell": {"cell 1": {"search": "147 pulls and 4 bands met 43 sites and 8 converged saddles, in 4,235 force calls, of which the last 3,644 gained little or nothing.", "barrier_eV": {"r²SCAN": 2.7, "r²SCAN+rVV10": 2.72, "PBEsol": 2.47, "HSE06": 2.62, "DD-PBE0": 2.63}, "r²SCAN": {"lowest_site": {"film's_bonds_changed": {"broken": {"Si–N": 1, "N–H": 1}, "made": {"Si–H": 1}}, "neighbours_Å": "N 2.43, H 2.56, H 2.65, N 2.69, N 2.71, N 2.74, N 3.12", "guest's_Bader_charge_e": 1.6, "cell's_moment_μB": 0, "film's_strain_energy_eV": 4.8, "atoms_within_3.6_Å_of_the_guest_xyz": "N 1.99 -0.99 0.98; H 0.18 -2.54 0.19; H 2.11 1.18 -1.08; N -2.07 1.18 1.24; N -1.56 -0.82 -2.06; N -0.16 2.72 0.26; H -1.56 0.94 2.09; Si 1.08 -2.30 1.38; H -2.43 -0.97 -1.55; N -0.17 -1.81 2.52; N 0.09 1.66 -2.64; N 2.15 2.01 1.41; Si -1.51 0.80 -2.83; Si 0.39 2.99 -1.37; Si 3.08 1.61 -0.04; Si -1.84 2.84 0.83; Si 0.77 2.95 1.79"}, "highest_top": {"distance_from_the_lowest_site_Å": 4.8, "film's_bonds_changed_since_then": "none", "neighbours_Å": "H 2.17, H 2.37, N 2.38, H 2.42, N 2.47, N 2.90, N 3.15", "guest's_Bader_charge_e": 1.59, "cell's_moment_μB": 0, "film's_strain_energy_eV": 5.95, "atoms_within_3.6_Å_of_the_guest_xyz": "H -1.27 0.56 1.66; H -1.49 0.63 -1.73; N 1.42 -0.41 -1.86; H -0.87 -1.62 1.58; N 1.04 0.10 2.24; H 1.69 0.52 -2.17; H 1.97 -0.28 2.07; N -2.73 -0.98 -0.02; Si -2.68 0.22 1.40; Si 0.01 -1.33 2.74; Si 2.70 -1.12 -0.88; N 2.00 -2.43 -0.01; Si -2.73 -0.20 -1.61; N 3.28 0.12 0.11"}, "hops": [{"top_eV": 2.7, "neighbours_at_the_top_Å": "H 2.17, H 2.37, N 2.38, H 2.42, N 2.47, N 2.90, N 3.15", "next_site_eV": 1.52, "neighbours_there_Å": "H 2.34, H 2.56, N 2.60, N 2.70, N 2.85", "guest_moves_Å": 6.2, "film's_largest_move_Å": 1.5, "lesser_sites_passed": 2}, {"top_eV": 1.67, "neighbours_at_the_top_Å": "H 2.33, H 2.54, H 2.65, N 2.71, N 2.76, N 3.19", "next_site_eV": 1.52, "neighbours_there_Å": "H 2.23, N 2.65, H 2.66, N 2.68, N 2.77, H 2.84", "guest_moves_Å": 1.3, "film's_largest_move_Å": 1.3, "lesser_sites_passed": 1}, {"top_eV": 1.7, "neighbours_at_the_top_Å": "H 2.20, N 2.55, H 2.62, N 2.67, N 2.94, N 3.24", "next_site_eV": 0.58, "neighbours_there_Å": "H 2.64, N 2.72, N 2.73, N 3.06, N 3.11, N 3.24", "guest_moves_Å": 2.6, "film's_largest_move_Å": 2.0, "lesser_sites_passed": 1}, {"top_eV": 1.76, "neighbours_at_the_top_Å": "H 2.14, H 2.31, N 2.38, H 2.54, H 2.71, N 2.80, N 2.87, N 3.12, N 3.25", "next_site_eV": 1.3, "neighbours_there_Å": "H 2.20, H 2.37, N 2.47, H 2.50, N 2.61, N 2.92, N 2.96, N 2.97, N 3.04", "guest_moves_Å": 4.1, "film's_largest_move_Å": 1.0}], "film's_bonds_changed_at_the_end": "none", "lasting_change_in_the_film_eV": 0.0}}, "cell 2": {"search": "535 pulls (131 of them drawing together atoms of the film that had lost a bond) and 16 bands met 263 sites and 49 converged saddles, in 25,218 force calls, of which the last 7,286 gained little or nothing.", "barrier_eV": {"r²SCAN": 3.26, "r²SCAN+rVV10": 3.32, "PBEsol": 2.99, "HSE06": 3.14, "DD-PBE0": 3.15}, "r²SCAN": {"lowest_site": {"film's_bonds_changed": {"broken": {"N–H": 3}, "made": {"N–H": 1, "H–H": 1}}, "neighbours_Å": "N 2.57, N 2.58, N 2.59, N 2.60, N 3.00, N 3.04, N 3.05, N 3.10", "guest's_Bader_charge_e": 1.6, "cell's_moment_μB": 0, "film's_strain_energy_eV": 5.72, "atoms_within_3.6_Å_of_the_guest_xyz": "N 0.71 2.47 0.08; N 1.27 0.92 -2.05; N -2.44 -0.78 0.36; N 2.07 -1.42 -0.65; H 2.67 -0.66 -0.96; N -2.34 0.57 -1.79; N 2.26 0.77 1.88; N -2.35 1.76 0.81; N -0.99 -1.82 2.31; Si 1.54 2.35 1.63; Si 1.26 -2.28 -1.94; Si 1.39 2.52 -1.70; H 3.03 0.78 1.19; N 0.27 -3.25 -0.90; Si -2.99 -0.99 -1.33; Si -3.05 0.37 1.51; Si -2.66 2.00 -0.91; N 0.29 -1.40 -3.15; Si -2.39 -2.20 1.26; N 1.90 -1.96 2.24; Si 0.80 0.24 -3.48"}, "highest_top": {"distance_from_the_lowest_site_Å": 8.1, "film's_bonds_changed_since_then": {"broken": {"N–H": 2, "H–H": 1}, "made": {"N–H": 2, "H–H": 1}}, "neighbours_Å": "N 2.30, N 2.41, N 2.52, H 2.65, N 3.03, N 3.15", "guest's_Bader_charge_e": 1.57, "cell's_moment_μB": 0, "film's_strain_energy_eV": 7.16, "atoms_within_3.6_Å_of_the_guest_xyz": "N -1.18 1.73 -0.96; N 1.65 -1.59 -0.74; N -0.34 -0.29 2.48; H 2.31 -0.81 -0.65; H 2.35 1.21 0.22; H -0.05 0.66 2.71; Si -2.67 1.13 -0.34; N -2.50 0.93 1.44; Si -2.04 -0.56 2.31; N -2.91 -0.49 -1.10; Si 1.87 -2.43 0.83; N -1.97 -2.18 1.54; Si -0.91 1.97 -2.62; N 1.93 -1.76 2.42"}, "hops": [{"top_eV": 0.69, "neighbours_at_the_top_Å": "H 2.48, N 2.55, N 2.56, N 2.60, N 2.91, N 2.98, N 3.00, N 3.09", "next_site_eV": 0.38, "neighbours_there_Å": "N 2.51, N 2.57, N 2.63, H 2.64, N 2.89, N 2.93, N 3.04, N 3.15", "guest_moves_Å": 0.3, "film's_largest_move_Å": 1.4}, {"top_eV": 1.22, "neighbours_at_the_top_Å": "N 2.57, N 2.58, N 2.61, N 2.74, N 2.96, N 3.01, N 3.07, N 3.08", "next_site_eV": 0.0, "neighbours_there_Å": "N 2.57, N 2.59, N 2.59, N 2.60, N 3.00, N 3.04, N 3.05, N 3.10", "guest_moves_Å": 0.3, "film's_largest_move_Å": 2.8, "lesser_sites_passed": 2}, {"top_eV": 1.81, "top_is": "the highest point of a pull or a band, as no saddle converged", "neighbours_at_the_top_Å": "N 2.56, N 2.59, N 2.60, N 2.68, N 2.96, N 3.08, N 3.10, N 3.11", "next_site_eV": 0.83, "neighbours_there_Å": "N 2.56, N 2.57, N 2.60, N 2.69, N 2.99, N 3.04, N 3.04, N 3.07", "guest_moves_Å": 0.0, "film's_largest_move_Å": 3.5}, {"top_eV": 1.13, "neighbours_at_the_top_Å": "N 2.58, N 2.58, N 2.60, N 2.69, N 3.01, N 3.02, N 3.03, N 3.05", "next_site_eV": 0.44, "neighbours_there_Å": "N 2.60, N 2.61, N 2.63, N 2.69, N 2.94, N 2.98, N 3.04, N 3.09", "guest_moves_Å": 0.1, "film's_largest_move_Å": 1.1}, {"top_eV": 3.15, "neighbours_at_the_top_Å": "H 2.20, N 2.48, N 2.51, N 2.64, N 2.92, N 3.07, N 3.13", "next_site_eV": 1.82, "neighbours_there_Å": "H 2.28, N 2.62, N 2.65, N 2.66, N 2.79, N 3.00, N 3.02", "guest_moves_Å": 5.4, "film's_largest_move_Å": 4.4, "lesser_sites_passed": 2}, {"top_eV": 3.26, "neighbours_at_the_top_Å": "N 2.30, N 2.41, N 2.52, H 2.65, N 3.03, N 3.15", "next_site_eV": 1.83, "neighbours_there_Å": "H 2.25, N 2.46, H 2.55, N 2.69, H 2.70, N 2.78, H 2.86, N 3.14", "guest_moves_Å": 5.0, "film's_largest_move_Å": 1.3}], "film's_bonds_changed_at_the_end": {"broken": {"N–H": 2, "H–H": 1}, "made": {"N–H": 2, "H–H": 1}}, "lasting_change_in_the_film_eV": 0.54}}, "cell 3": {"search": "2 paths that a learned potential proposed, 759 pulls (99 of them drawing together atoms of the film that had lost a bond) and 19 bands met 193 sites and 53 converged saddles, in 24,885 force calls, of which the last 7,302 gained little or nothing.", "barrier_eV": {"r²SCAN": 3.96, "r²SCAN+rVV10": 3.98, "PBEsol": 3.69, "HSE06": 3.94, "DD-PBE0": 3.97}, "r²SCAN": {"lowest_site": {"film's_bonds_changed": {"broken": {"Si–N": 5}, "made": {"Si–Si": 1, "Si–N": 4}}, "neighbours_Å": "H 2.48, N 2.62, N 2.65, N 2.67, H 2.68, N 2.69, N 2.74, N 2.99, N 3.23", "cell's_moment_μB": 0, "film's_strain_energy_eV": 4.83, "atoms_within_3.6_Å_of_the_guest_xyz": "H 1.13 0.41 -2.17; N 0.60 -2.29 -1.12; N -2.63 -0.30 -0.03; N -1.42 -0.22 2.25; H 0.54 2.41 -1.03; N -1.40 -0.10 -2.30; N 2.13 -1.48 0.87; N 2.79 1.00 -0.33; Si 1.03 1.85 -2.33; N 1.94 0.90 2.43; Si 3.13 -0.74 -0.42; H -0.99 -0.75 3.00; Si 1.29 -3.00 0.23; Si -2.67 -1.19 -1.55; Si -2.86 -0.97 1.53; Si -3.13 1.32 -0.13; N -2.29 2.23 -1.33; Si -1.85 1.34 2.72; Si 2.44 -0.83 2.47; N -2.22 -2.72 -0.71; Si -1.72 1.51 -2.78"}, "highest_top": {"distance_from_the_lowest_site_Å": 3.8, "film's_bonds_changed_since_then": {"broken": {"Si–N": 1}}, "neighbours_Å": "H 2.17, N 2.35, N 2.45, H 2.56, N 2.65, N 2.99", "cell's_moment_μB": 0, "film's_strain_energy_eV": 6.52, "atoms_within_3.6_Å_of_the_guest_xyz": "H -1.42 0.00 1.64; N 1.95 0.86 0.98; N -0.29 -1.35 -2.03; H -1.57 1.93 0.57; N -2.52 -0.07 -0.82; H 2.54 0.03 1.04; N -1.58 2.24 -0.40; H -0.03 -2.26 -1.65; Si -2.73 -0.25 0.94; N 2.01 1.00 -1.97; Si 2.45 1.80 -0.46; Si 1.18 -0.50 -2.80; Si -2.07 -1.03 -2.23; N 0.55 2.80 1.83; Si 1.62 1.64 2.55; H 1.34 -2.81 1.51; Si -2.94 1.54 -1.28"}, "hops": [{"top_eV": 3.96, "neighbours_at_the_top_Å": "H 2.17, N 2.35, N 2.45, H 2.56, N 2.65, N 2.99", "next_site_eV": 2.3, "neighbours_there_Å": "H 2.26, H 2.33, N 2.50, N 2.59, N 2.62, N 2.95, N 2.96", "guest_moves_Å": 5.3, "film's_largest_move_Å": 1.3}, {"top_eV": 3.25, "top_is": "the highest point of a pull or a band, as no saddle converged", "neighbours_at_the_top_Å": "H 2.26, N 2.49, N 2.52", "next_site_eV": 2.29, "neighbours_there_Å": "H 2.37, H 2.51, N 2.54, H 2.62, N 2.68, N 2.86", "guest_moves_Å": 2.6, "film's_largest_move_Å": 2.0, "lesser_sites_passed": 1}, {"top_eV": 2.48, "neighbours_at_the_top_Å": "H 2.39, H 2.40, N 2.56, H 2.66, N 2.79, N 2.92", "next_site_eV": 2.12, "neighbours_there_Å": "H 2.31, H 2.61, N 2.65, N 2.65, N 2.75, N 2.96", "guest_moves_Å": 0.2, "film's_largest_move_Å": 2.0}, {"top_eV": 2.4, "neighbours_at_the_top_Å": "H 2.37, H 2.38, N 2.64, N 2.69", "next_site_eV": 1.94, "neighbours_there_Å": "H 2.39, H 2.48, N 2.64, H 2.64, H 2.65, N 2.74, N 2.83", "guest_moves_Å": 2.7, "film's_largest_move_Å": 1.3}, {"top_eV": 2.97, "neighbours_at_the_top_Å": "H 2.17, H 2.22, N 2.40, N 2.55", "next_site_eV": 0.0, "neighbours_there_Å": "H 2.48, N 2.62, N 2.65, N 2.67, H 2.68, N 2.69, N 2.74, N 2.99, N 3.23", "guest_moves_Å": 5.0, "film's_largest_move_Å": 1.1}], "film's_bonds_changed_at_the_end": "none", "lasting_change_in_the_film_eV": 0.0}}, "cell 4": {"search": "6 paths that a learned potential proposed, 881 pulls (58 of them drawing together atoms of the film that had lost a bond) and 28 bands met 278 sites and 89 converged saddles, in 33,724 force calls, of which the last 4,167 gained little or nothing.", "barrier_eV": {"r²SCAN": 3.21, "r²SCAN+rVV10": 3.23, "PBEsol": 2.96, "HSE06": 3.13, "DD-PBE0": 3.13}, "r²SCAN": {"lowest_site": {"film's_bonds_changed": {"broken": {"Si–N": 1, "N–H": 1}, "made": {"Si–H": 1}}, "neighbours_Å": "H 2.33, N 2.45, N 2.61, H 2.63, N 2.70, N 3.02", "guest's_Bader_charge_e": 1.61, "cell's_moment_μB": 0, "film's_strain_energy_eV": 5.36, "atoms_within_3.6_Å_of_the_guest_xyz": "H 0.41 0.48 2.25; N 2.18 -1.11 0.00; N 0.87 2.44 -0.25; H -0.23 1.67 -2.02; N -2.43 0.89 0.76; N -0.55 0.88 -2.59; N 0.54 -2.08 2.12; H -2.99 0.12 1.12; Si 0.81 -0.08 -3.18; Si 0.61 -0.68 3.17; Si 2.13 -2.22 -1.25; N 1.17 -1.72 -2.64; Si -0.38 3.39 0.33; H -1.63 -1.68 -2.52"}, "highest_top": {"distance_from_the_lowest_site_Å": 7.2, "film's_bonds_changed_since_then": "none", "neighbours_Å": "H 2.15, H 2.29, N 2.35, N 2.65, N 2.70", "guest's_Bader_charge_e": 1.61, "cell's_moment_μB": 0, "film's_strain_energy_eV": 6.85, "atoms_within_3.6_Å_of_the_guest_xyz": "H -0.06 1.18 -1.80; H 1.19 -0.51 -1.89; N -0.83 -0.54 2.14; H -1.53 -1.08 1.62; N 0.68 -2.52 -0.46; N -2.04 1.53 0.88; H -0.19 -2.71 -0.97; Si 1.85 -1.80 -1.52; Si -1.83 0.93 2.49; H -1.33 -0.51 -2.96; Si -0.20 2.60 -2.12; H -2.67 -2.23 -0.06; H 1.86 -1.06 2.78; N 3.20 -1.44 -0.50; N -2.62 -2.21 -1.07"}, "hops": [{"top_eV": 1.62, "neighbours_at_the_top_Å": "H 2.16, N 2.34, H 2.39, H 2.64, N 2.69, N 2.90, N 3.15", "next_site_eV": 1.33, "neighbours_there_Å": "H 2.34, N 2.58, H 2.60, H 2.63, N 2.71, N 3.19", "guest_moves_Å": 1.1, "film's_largest_move_Å": 2.1, "lesser_sites_passed": 1}, {"top_eV": 2.71, "neighbours_at_the_top_Å": "H 2.40, H 2.51, N 2.61, N 3.20", "next_site_eV": 2.18, "neighbours_there_Å": "N 2.55, N 2.57, N 2.60, N 2.99", "guest_moves_Å": 5.3, "film's_largest_move_Å": 1.9, "lesser_sites_passed": 2}, {"top_eV": 3.21, "neighbours_at_the_top_Å": "H 2.15, H 2.29, N 2.35, N 2.65, N 2.70", "next_site_eV": 2.23, "neighbours_there_Å": "H 2.25, H 2.41, H 2.47, N 2.53, N 2.66, N 2.70, H 2.83, N 2.95", "guest_moves_Å": 3.4, "film's_largest_move_Å": 1.7}, {"top_eV": 2.44, "neighbours_at_the_top_Å": "H 2.22, H 2.24, H 2.44, N 2.49, N 2.67, H 2.68, H 2.72, N 2.80", "next_site_eV": 1.53, "neighbours_there_Å": "H 2.36, N 2.48, N 2.59, H 2.60, N 2.65, N 2.66, H 2.67, N 2.93, N 3.12", "guest_moves_Å": 0.2, "film's_largest_move_Å": 2.3}, {"top_eV": 2.57, "neighbours_at_the_top_Å": "H 2.18, H 2.33, N 2.54, N 2.55, H 2.69, N 2.76, N 2.82, N 3.04", "next_site_eV": 1.95, "neighbours_there_Å": "H 2.38, H 2.48, N 2.50, N 2.60, N 2.70, H 2.80, N 2.90, N 2.95", "guest_moves_Å": 0.3, "film's_largest_move_Å": 2.2, "lesser_sites_passed": 1}, {"top_eV": 2.19, "neighbours_at_the_top_Å": "N 2.39, N 2.46, N 2.67, N 2.68, N 2.83", "next_site_eV": 1.54, "neighbours_there_Å": "N 2.42, H 2.49, N 2.58, N 2.67, N 2.71, N 2.88, N 3.01, N 3.12", "guest_moves_Å": 2.1, "film's_largest_move_Å": 0.6}], "film's_bonds_changed_at_the_end": "none", "lasting_change_in_the_film_eV": 0.0}}}, "doubts": ["Some of these results are doubtful; see the notes after them."], "notes_on_the_results": {"doubts": ["In cell 1 a clearly lower chain goes 9.5 Å, so the barrier depends much on the distance that is asked.", "At the lowest site in cell 4, the guest binds to or undoes a flaw of the cell's own (N with 2 bonds), which may hold some of the charge, and may be rarer in a real film."]}, "run_times": ["further relaxations at one charge, in r²SCAN at the searches' cutoff, in our DFT code, 4 runs (133 atoms): 739 to 1,081 s each on 8 vCPUs (AMD EPYC).", "a stretch of the search for hops, in r²SCAN at the searches' cutoff, in our DFT code, 9 runs (133 atoms): 725 to 7,845 s each on 8 vCPUs (AMD EPYC, Intel Xeon).", "single points in r²SCAN, with the search for lower states, in our DFT code, 16 runs (132 to 133 atoms): 75 to 1,398 s each on 8 vCPUs (AMD EPYC, AMD EPYC 9755, Intel Xeon, Intel Xeon 6975P-C).", "single points in r²SCAN, then r²SCAN+rVV10, then PBEsol, with the search for lower states, in our DFT code, 9 runs (133 atoms): 66 to 130 s each on 8 vCPUs (AMD EPYC, AMD EPYC 9755, Intel Xeon, Intel Xeon 6975P-C).", "single points in HSE06, then DD-PBE0, with the search for lower states, in our DFT code, 2 runs (133 atoms): 12 to 15 s each on one H200.", "relaxations of the film with the guest taken out, in r²SCAN at the searches' cutoff, in our DFT code, 4 runs (132 atoms): 150 to 1,638 s each on 4 vCPUs (AMD EPYC, AMD EPYC 9755, Intel Xeon).", "searches for saddles and their ends with a learned potential, and not DFT, 6 runs (133 atoms): 275 to 662 s each on one shared H100.", "a stretch of the search for hops, in r²SCAN at the searches' cutoff, in our DFT code, 8 runs (133 atoms): 193 to 8,190 s each on 16 vCPUs (AMD EPYC, Intel Xeon).", "bands that could complete a lower chain, in r²SCAN at the searches' cutoff, in our DFT code, 4 runs (133 atoms): 20 to 36 s each on one H100.", "a stretch of the search for hops, in r²SCAN at the searches' cutoff, in our DFT code, 2 runs (133 atoms): 425 to 1,223 s each on one H100.", "single points in HSE06, then DD-PBE0, with the search for lower states, in our DFT code, 3 runs (133 atoms): 145 to 265 s each on 16 vCPUs (Intel Xeon).", "single points in HSE06, then DD-PBE0, with the search for lower states, in our DFT code, 4 runs (133 atoms): 14 to 19 s each on one H100.", "saddles from proposed paths, in r²SCAN at the searches' cutoff, in our DFT code, 2 runs (133 atoms): 1,368 to 4,765 s each on 8 vCPUs (AMD EPYC, Intel Xeon)."]}